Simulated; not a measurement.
{"formula": "Sc2MgNb", "space_group": "P4/mmm", "property": "optical response and colour of a metal", "method": {"name": "r²SCAN", "program": "dft", "known_error": "In our tests on 21 metals, its reflectance near 633 nm missed the measured one by 4 percentage points in the median, but by 19 to 28 in copper, TiN and AuAl₂, and in an earlier test by 38 in VN."}, "notes": ["The spectrum is that of independent particles, without local fields or spin–orbit coupling. The free electrons' damping isn't calculated, but taken as 0.1 eV. The transitions between bands are smeared by 0.1 eV, and their lifetimes, which would smooth peaks and dips, are left out.", "A reflectance is a flat surface's at normal incidence, and the colour is that of its mirror reflection in daylight. They and ε are means over polarisations. The film is free-standing and has that mean ε, and the sunlight is AM1.5G. The sphere is far smaller than the wavelength, and a value for a range is a mean over photon energy. The dip is the lowest clear local minimum from 390 to 750 nm, and its place is only rough.", "The lowest plasmon is taken as the first energy at which ε₁ rises through zero with an ε₂ under 2, or under 5 if that zero is sharp. The strongest peak of energy loss can lie far higher. Over 8 eV ε₁ often grazes zero, so the plasmon can be many eV wide, and another zero could have counted. Its energy hasn't been tested against measurement."], "structure": {"cell": {"a": 3.037, "c": 9.547}, "sites": [["Sc", "2g", 0, 0, 0.2701], ["Mg", "1c", 0.5, 0.5, 0], ["Nb", "1d", 0.5, 0.5, 0.5]], "relaxed_in": "r²SCAN", "starting_structure": "a calculated one from the Alexandria database"}, "values": {"unscreened_plasma_energy_of_free_electrons_eV": 4.01, "least_unscreened_plasma_energy_over_polarisations_eV": 3.28, "polarisation_of_plasmon_and_onset": "across c", "lowest_plasmon_eV": 11.63, "interband_onset_eV": null, "reflectance_percent": {"450 nm": 55, "550 nm": 56, "633 nm": 62, "650 nm": 61}, "permittivity_at_633_nm": {"ε1": -7.4, "ε2": 21}, "dip_in_reflectance": {"wavelength_nm": 470, "reflectance_percent": 52}, "interband_ε2": {"0.5 eV": 52, "0.75 eV": 42, "1 eV": 36, "1.25 eV": 39, "1.5 eV": 24, "2 eV": 19, "3 eV": 11, "5 eV": 7.2}, "plasmonic_quality_−ε1/ε2_at_633_nm": 0.36, "colour_CIELAB": {"L*": 80, "a*": 4, "b*": 2, "C*": 5}, "sunlight_absorbed_by_an_opaque_piece_percent": 38, "daylight_through_a_10_nm_film_percent": 27, "width_of_hyperbolic_range_eV": 0.0, "absorption_of_a_small_sphere_in_water_um2_per_um3": {"400 to 700 nm": 18, "700 to 1350 nm": 4.9}, "mean_interband_ε2_from_800_to_2500_nm": 37}, "ground_state": {"method": "r²SCAN", "program": "dft", "energy_above_hull_meV_per_atom": 78, "magnetic_order": "none"}, "notes_on_the_results": {"notes": ["The free electrons' plasma energy is 4.01 eV (4.3 across c and 3.3 along c). The plasmon is given for light polarised across c, where the crystal conducts best. With the transitions between bands, the lowest plasmon lies at 11.63 eV, where that polarisation's ε₁ rises through zero and ε₂, with the free electrons' part, is 0.74.", "Up to 8 eV, the mean ε₂ of the transitions between bands has a local peak of 4.5 at 6.6 eV. For light polarised across c, the ε₂ of the transitions between bands is already over 1 at 0.3 eV, the lowest energy that is looked at, so no onset is given. A clear window, in which it stays under 1 just above the plasmon, is looked for only where the plasmon lies under 5 eV.", "At 633 nm, depending on the polarisation, it reflects 63% across c and 60% along c, a contrast of 3 points.", "The absorption of a small sphere of it in water has no strong, clear peak between 0.5 and 5 eV, but rises to 71 μm² per μm³ by 5 eV. The sphere's plasmon needs ε₁ near −3.5 and a small ε₂.", "From 4.08 eV to 4.34 eV, ε₁ is negative for one polarisation and positive for another, and that is the widest of several such stretches. But to count as hyperbolic it has to be larger in size than ε₂ in both, and no such range is 0.05 eV wide. Within that stretch it comes nearest at 4.20 eV, where ε is −4.0 + 9.6i across c and 1.5 + 7.5i along c."]}, "run_times": {"this_property": ["r²SCAN single point with independent-particle optics (4 atoms, 726 k-points, 363-point k-mesh for the optics, 65 bands, k·p interpolation between the k-points): 30 s on 4 vCPUs (Intel Xeon)."]}}